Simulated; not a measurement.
{"formula": "NaLi2PO4", "space_group": "Pnma", "property": "band gap under pressure", "method": {"name": "r²SCAN, from cells of slightly less and more volume with the shape and atoms relaxed, at 0 K", "program": "dft", "known_error": "In our tests of r²SCAN on nine mostly stiff crystals without moments, the gap's dE/d ln V was on average 1.0 eV from the measured one and its dE/dP 7 meV per GPa, though a soft crystal's error per GPa can be many times that."}, "notes": ["The remaining notes are on the crystal's structure and ground state.", "The gap in r²SCAN is typically 20 to 30% too narrow, by our tests."], "structure": {"cell": {"a": 9.944, "b": 6.867, "c": 4.899}, "sites": [["Na", "4c", 0.1122, 0.25, 0.2389], ["Li", "8d", 0.1558, 0.0004, 0.7092], ["P", "4c", 0.4027, 0.25, 0.7023], ["O", "4c", 0.0562, 0.25, 0.7428], ["O", "4c", 0.3804, 0.25, 0.3888], ["O", "8d", 0.1618, 0.5657, 0.3251]], "relaxed_in": "r²SCAN", "starting_structure": "a measured one from the Crystallography Open Database"}, "values": {"gap_slope_with_pressure_meV_per_GPa": 92.2, "gap_slope_with_log_volume_eV": -5.85, "least_direct_gap_slope_with_log_volume_eV": -5.85, "hydrostatic_bulk_modulus_GPa": 63.4}, "ground_state": {"method": "r²SCAN", "program": "dft", "energy_above_hull_meV_per_atom": 0, "band_gap_eV": 6.13, "magnetic_order": "none"}, "notes_on_the_results": {"notes": ["With 2% less and more volume (steps of 0.02 in ln V), and the shape and atoms relaxed, the pressure changes by +1.33 and −1.20 GPa, which is a bulk modulus of 63.4 GPa. Each 1% of volume changes a by 0.56%, b by 0.02% and c by 0.42%.", "The r²SCAN gap changes by +118 meV when squeezed and by −116 meV when stretched, so dE/d ln V is −5.85 eV and dE/dP is 92.2 meV per GPa.", "The gap stays direct, so the least direct gap has nearly the same slope."]}, "run_times": {"this_property": ["r²SCAN relaxation in a fixed cell, 6 runs (32 atoms, 120 k-points): from 16 s (2 steps) to 27 s (5 steps) on 16 vCPUs (AMD EPYC), summing to 2.1 min.", "r²SCAN single point with band energies, 3 runs (32 atoms, 36 k-points): from 7 s to 9 s (both of those: bands at 39 k-points) on 16 vCPUs (AMD EPYC), summing to 23 s.", "Together these used 41 vCPU-minutes."]}}